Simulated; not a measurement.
{"formula": "MgCoSnO4", "space_group": "Imma", "property": "refractive index and optical absorption", "method": {"name": "r²SCAN+U by independent particles, moved to HSE06's gap, without excitons, local fields, phonons or spin–orbit coupling", "program": "dft", "known_error": "We have no test on magnets, and in our tests on 54 other crystals with direct gaps over 1.2 eV, it missed the refractive index measured below the gap by 3% on average."}, "notes": ["In a magnet one shift for all transitions is crude, and those within an ion's own shell, which colour many such crystals, are missing.", "The onsets share the error of HSE06's gap. In our tests on 44 magnetic insulators of 3d metals, HSE06 missed the measured gap, mostly an edge of absorption, by 0.7 eV on average, and was usually too wide.", "The remaining notes are on the crystal's structure and ground state.", "In our tests on oxides, the gap in r²SCAN with a U missed measured ones by 0.5 eV on average, and was about as often too wide as too narrow.", "r²SCAN+U can choose the wrong magnetic order, or give one to a crystal that really has none."], "structure": {"cell": {"a": 6.03, "b": 6.221, "c": 8.714}, "sites": [["Mg", "4e", 0, 0.25, 0.6369], ["Co", "4c", 0.25, 0.25, 0.25], ["Sn", "4a", 0, 0, 0], ["O", "8h", 0, 0.0151, 0.2335], ["O", "8i", 0.2327, 0.25, 0.0007]], "relaxed_in": "r²SCAN+U (U = 2.3 eV on Co)", "starting_structure": "a calculated one from the Alexandria database"}, "values": {"refractive_index_at_long_wavelengths": 1.87, "electronic_permittivity": 3.5, "refractive_index_at_589_nm": 1.91, "refractive_index_at_589_nm_by_polarisation": {"along a": 1.89, "along b": 1.92, "along c": 1.91}, "birefringence_at_long_wavelengths": 0.035, "birefringence_at_589_nm": 0.038, "abbe_number": 34, "onset_of_direct_absorption_at_1_per_μm_eV": 4.16, "onset_above_band_gap_eV": 1.29, "onset_of_direct_absorption_at_10_per_μm_eV": 5.06, "direct_absorption_at_589_nm_per_μm": 0, "efficiency_of_an_ideal_solar_cell_0.5_μm_thick_by_direct_absorption_percent": 0.5}, "ground_state": {"method": "r²SCAN+U", "program": "dft", "energy_above_hull_meV_per_atom": 6, "magnetic_order": "antiferromagnetic"}, "notes_on_the_results": {"notes": ["Every transition is moved up by 0.88 eV, which makes the least direct gap 2.88 eV, as in HSE06. That is also its band gap.", "The transition across r²SCAN+U's least direct gap is forbidden or nearly so: its Kane energy 2|p|²/m is under 0.01 eV. The first transition at that point whose mean Kane energy is 1 eV or more lies 1.62 eV higher.", "Direct absorption that is under 1 per μm, but can still matter in a thick piece, begins at the least direct gap of 2.88 eV.", "Some polarisation reaches 1 per μm at 4.06 eV, and at 4.25 eV all of them do, a spread of 0.19 eV. By axis, it is first reached at 4.25 eV along a, 4.18 eV along b and 4.06 eV along c.", "Up to 10 eV, the mean ε₂, smoothed, has peaks of 3.0 at 7.5 eV and 3.4 at 9.5 eV.", "Sunlight (AM1.5G) offers 2.6 mA/cm² above the band gap of 2.88 eV, of which a film 500 nm thick on a mirror, with no reflection at its front, absorbs 0.2. With only the radiative loss of a perfect absorber with that gap, a film's efficiency would be 0.5%."]}, "run_times": {"this_property": ["HSE06 single point with band energies (28 atoms, 24 k-points, bands at 4 k-points, spin-polarised): 98 s on 16 vCPUs (AMD EPYC).", "r²SCAN+U single point with independent-particle optics, 2 runs (28 atoms, 108 k-points, spin-polarised): 72 s (1 k-point for the optics, 59 empty bands) and 22 min (95 empty bands) on 16 vCPUs (AMD EPYC).", "Together these used 6.6 vCPU-hours."]}}